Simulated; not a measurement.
{"formula": "In3CrS6", "space_group": "R3", "property": "Bader charges", "method": {"name": "r²SCAN, with Bader's analysis of the density", "program": "our DFT code", "known_error": "In our tests on over 100 crystals, our DFT code's and VASP's mean charges of an element differed by 0.01 e in the median, and by about 0.3 e at most, in perchlorates, where our DFT code's match a calculation with all the electrons."}, "notes": ["A Bader charge is not an oxidation state: in a salt it's usually smaller, and in an alloy it also counts how the atoms share the space.", "Our own script averages the atoms' charges, and gives any maximum of the density on a bond between two like atoms of a non-metal or metalloid to those atoms.", "The remaining notes are on the crystal's structure and ground state.", "r²SCAN can choose the wrong magnetic order, or give one to a crystal that really has none."], "caution": "The crystal's structure or ground state is in some doubt; see the notes after the results.", "values": {"mean_charges_e": {"In": 1.45, "Cr": 1.44, "S": -0.96}, "mean_basin_volumes_Å3": {"In": 15.6, "Cr": 10.1, "S": 25.3}}, "structure": {"cell": {"a": 6.464, "c": 17.321}, "sites": [["In", "3a", 0, 0, 0], ["In", "3a", 0, 0, 0.2067], ["In", "3a", 0, 0, 0.4897], ["Cr", "3a", 0, 0, 0.6961], ["S", "9b", 0.0362, 0.3405, 0.7677], ["S", "9b", 0.0456, 0.6694, 0.2717]], "relaxed_in": "r²SCAN", "starting_structure": "a calculated one from the Alexandria database"}, "ground_state": {"method": "r²SCAN", "program": "our DFT code", "energy_above_hull_meV_per_atom": 40, "magnetic_order": "antiferromagnetic"}, "notes_on_the_results": {"notes": ["The remaining notes are on the crystal's structure and ground state.", "Without a U, the gap in r²SCAN of a compound with moments on an open d shell can be several times too narrow."]}, "run_times": {"this_property": ["Our DFT code, r²SCAN single point with Bader charges (20 atoms, 108 k-points, spin-polarised): 47 s on 16 vCPUs (AMD EPYC)."]}}